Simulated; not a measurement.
{"formula": "MnPdO4", "space_group": "C2/m", "property": "band gap", "method": {"name": "HSE06, without phonons or spin–orbit coupling", "program": "dft", "known_error": "In our tests on 44 magnetic insulators of 3d metals, HSE06 missed the measured gap, mostly an edge of absorption, by 0.7 eV on average, and was usually too wide."}, "notes": ["Whether the gap is direct is judged in the zone of the magnetic cell, which is twice as large as the crystal's primitive cell and folds its bands.", "Excitations within a partly filled d shell can absorb light far below this gap.", "The remaining notes are on the crystal's structure and ground state.", "r²SCAN+U+rVV10 can choose the wrong magnetic order, or give one to a crystal that really has none."], "values": {"band_gap_eV": 2.77, "gap_type": "indirect", "least_direct_gap_eV": 2.86, "sizes_of_the_largest_moments_within_atomic_spheres_μB": {"Mn": 2.72}}, "structure": {"cell": {"a": 10.031, "b": 2.944, "c": 5.13, "beta": 120.54}, "sites": [["Mn", "2a", 0, 0, 0], ["Pd", "2d", 0, 0.5, 0.5], ["O", "4i", 0.1129, 0, 0.7926], ["O", "4i", 0.3896, 0, 0.7354]], "relaxed_in": "r²SCAN+U+rVV10 (U = 1.7 eV on Mn)", "starting_structure": "a calculated one from the Alexandria database"}, "ground_state": {"method": "r²SCAN+U+rVV10", "program": "dft", "energy_above_hull_meV_per_atom": 76, "band_gap_eV": 1.52, "magnetic_order": "antiferromagnetic"}, "run_times": {"this_property": ["HSE06 single point with band energies (12 atoms, 54 k-points, bands at 5 k-points, spin-polarised): 42 s on 16 vCPUs (AMD EPYC)."]}}